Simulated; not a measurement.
{"formula": "C5H13ClN2O", "space_group": "P2_1", "property": "band gap", "method": {"name": "HSE06, without phonons or spin–orbit coupling, but for the values that name the coupling", "program": "dft", "known_error": "In our tests on crystals of molecules or rare-gas atoms, HSE06's gap was 2 to 4.6 eV narrower than our G₀W₀'s and 3.8 narrower than one measured band gap, though 0.3 above one edge of absorption."}, "notes": ["Coordinates of k are in the reciprocal axes of the conventional cell."], "structure": {"cell": {"a": 5.277, "b": 7.37, "c": 9.489, "beta": 92.59}, "sites": [["C", "2a", 0.0511, 0, 0.42], ["C", "2a", 0.1633, 0.8396, 0.3428], ["C", "2a", 0.1948, 0.8847, 0.186], ["C", "2a", 0.3933, 0.0293, 0.1623], ["C", "2a", 0.4085, 0.7745, 0.4176], ["H", "2a", -0.0095, 0.9556, 0.5229], ["H", "2a", 0.0108, 0.9265, 0.1401], ["H", "2a", 0.0237, 0.7295, 0.3416], ["H", "2a", 0.112, 0.5568, 0.6397], ["H", "2a", 0.1416, 0.6167, 0.1241], ["H", "2a", 0.1377, 0.2359, 0.1964], ["H", "2a", 0.1906, 0.1076, 0.4385], ["H", "2a", 0.2646, 0.7488, 0.0009], ["H", "2a", 0.3759, 0.7505, 0.5289], ["H", "2a", 0.4524, 0.6782, 0.1351], ["H", "2a", 0.4528, 0.3001, 0.176], ["H", "2a", 0.4426, 0.3768, 0.5876], ["H", "2a", 0.4805, 0.6486, 0.3734], ["O", "2a", 0.3896, 0.4862, 0.8682], ["N", "2a", 0.2706, 0.72, 0.1074], ["N", "2a", 0.3197, 0.2005, 0.1805], ["Cl", "2a", 0.1922, 0.9642, 0.8277]], "relaxed_in": "r²SCAN+rVV10", "starting_structure": "a measured one from the Crystallography Open Database"}, "values": {"band_gap_eV": 6.75, "gap_type": "indirect", "valence_top_at": "zone-boundary point k = (0.5, 0, −0.5)", "conduction_bottom_at": "zone-boundary point k = (0.5, 0.5, −0.5)", "least_direct_gap_eV": 6.79, "least_direct_gap_at": "zone-boundary point k = (0.5, 0, 0)", "band_gap_with_spin_orbit_eV": 6.74}, "ground_state": {"method": "r²SCAN+rVV10", "program": "dft", "energy_above_hull_meV_per_atom": 75, "band_gap_eV": 5.55, "magnetic_order": "none"}, "notes_on_the_results": {"notes": ["The gap with spin–orbit coupling is HSE06's, less the 0.01 eV that the coupling takes from the gap in r²SCAN on this structure.", "The remaining notes are on the crystal's structure and ground state.", "Its volume ends 6% smaller than in the measured structure from which it began. The calculation leaves out thermal and zero-point expansion."]}, "run_times": {"this_property": ["HSE06 single point with band energies (44 atoms, 18 k-points, bands at 8 k-points): 27 s on 16 vCPUs (AMD EPYC).", "r²SCAN single point (44 atoms, 30 k-points): 18 s on 4 vCPUs (AMD EPYC).", "r²SCAN single point (44 atoms, 108 k-points): 16 s on 16 vCPUs (AMD EPYC).", "r²SCAN single point with band energies, 2 runs (44 atoms, 30 k-points): 18 s (bands at 59 k-points) and 23 s (bands at 72 k-points) on 16 vCPUs (AMD EPYC).", "r²SCAN+SOC single point with band energies (44 atoms, 30 k-points, with a search for the band edges over many further k-points): 73 s on 16 vCPUs (AMD EPYC).", "Together these used 43 vCPU-minutes.", "Of these, the runs added for a study of the band edges with spin–orbit coupling (methods run: r²SCAN, r²SCAN+SOC) used 36 vCPU-minutes.", "A calculation may also rest on runs that weren't added for it."]}}